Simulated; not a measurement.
{"material": "amorphous In₅₃Al₂₅Sn₂₂ oxide", "family": "amorphous oxide semiconductors", "design": {"base": "In", "second": "Sn", "second_percent": 22, "third": "Al", "third_percent": 25, "fourth": null, "fourth_percent": 0}, "nominal_atomic_percent": {"Al": 9.58, "In": 20.31, "O": 61.69, "Sn": 8.43}, "method": "One cell of this glass, which learned potentials quenched from the melt and DFT then relaxed. One cell's values scatter about the glass's. Springs kept the hot anions from pairing. So fast a quench leaves more disorder than a real glass has, and the composition may really crystallise or unmix. VASP then calculated the cells in r²SCAN+rVV10 at one k-point, without spin. A cell counts as relaxed if no force is over 0.15 eV/Å. A learned potential proposes how the ions follow a strain or a field, and directions in which it slides are pinned. That can leave one cell's modulus a fifth too high. The moduli are Voigt's averages, an upper bound. Neighbours are counted within 1.32 times the cation's usual distance to its three nearest anions, and their means are over the cations. The mean bond length averages each kind of bond's median. The formation energy is from the elements' crystals and molecules, whose runs had their own cutoff and k-meshes, with no correction. The electrons' responses are plain r²SCAN's. ε∞ is from our DFT code, by perturbation theory on a 3×3×3 mesh, with the cells as VASP had relaxed them. The ions' part of κ is VASP's, with Born charges from a finite field at one k-point. The spectrum is VASP's, of independent electrons on a 3×3×3 mesh, with the empty bands raised by HSE06's shift. Tauc's line is fitted where α is 30,000 to 200,000 per cm, and no gap is given where it ends well below the cells' lowest transitions. The index is at 633 nm, from our DFT code's ε∞, with that spectrum's dispersion.", "check_against_measurements": {"summary": "Against measurements on dense films and bulk glasses of oxides and oxynitrides, this method's mean error, and its root-mean-square error in a change, were: density 1% low and 5% (45 cases); Young's modulus 18% low and 21% (29 cases); index 1% high and 3% (34 cases); dielectric constant κ 3% low and 37% (76 cases); Tauc gap 13% low and 23% (31 cases, and 1 with no value). Over amorphous materials of all sorts, they were 1% high and 2% for 50 bond lengths, and 1% high and 13% for 53 coordination numbers. No formation energy or thermal conductivity was compared. Those cases had ε∞ from VASP's finite field at one k-point, so the index and κ with our DFT code's ε∞ haven't been compared with measurements.", "properties": {"density": {"bar": "met", "least_change_taken_as_resolved": "12%"}, "Young's modulus": {"bar": "missed, with an error in a change of 21% (23% among films), against a bar of 11% and 64% for predicting no change", "least_change_taken_as_resolved": "26%"}, "refractive index": {"bar": "missed, with an error in a change of 4.1% among films, against a bar of 3.5% and 19% for predicting no change", "least_change_taken_as_resolved": "7%"}, "dielectric constant κ": {"bar": "missed, with an error in a change of 37% (45% among films), against a bar of 15% and 90% for predicting no change", "least_change_taken_as_resolved": "57%"}, "mean bond length": {"bar": "missed, with an error in a change of 2.7% among films, against a bar of 2% and 22% for predicting no change", "least_change_taken_as_resolved": "4%"}, "mean coordination number": {"bar": "missed, with an error in a change of 13% (15% among films), against a bar of 10% and 69% for predicting no change", "least_change_taken_as_resolved": "17%"}}}, "atoms_in_the_cell": {"Al": 9, "In": 21, "O": 63, "Sn": 9}, "density_g_per_cm3": 5.964, "youngs_modulus_gpa": 106.105, "mean_coordination": 5.41, "mean_bond_length_angstrom": 2.06, "formation_energy_ev_per_atom": -2.053, "static_dielectric_constant": 14.901, "refractive_index": 2.054, "bulk_modulus_gpa": 96.366, "shear_modulus_gpa": 40.299, "electronic_dielectric_constant": 4.016, "hse06_gap_between_levels_at_gamma_ev": 2.492, "failures": [], "structure_from_the_learned_potential": {"cubic_cell_side_angstrom": 10.964, "positions_angstrom": {"Al": [[3.959, 10.128, 9.074], [6.493, 2.405, 3.747], [0.733, 8.831, 5.161], [1.494, 9.405, 8.078], [3.17, 5.204, 10.832], [2.918, 3.895, 8.321], [8.318, 2.088, 10.829], [2.07, 4.392, 5.135], [8.095, 9.198, 4.697]], "In": [[7.277, 6.398, 5.811], [0.97, 5.35, 1.778], [5.59, 0.323, 1.004], [0.894, 6.314, 8.286], [9.514, 8.676, 7.559], [4.961, 5.695, 3.212], [10.214, 8.472, 2.444], [10.942, 1.666, 8.298], [2.588, 10.797, 2.974], [8.488, 4.9, 2.238], [3.437, 8.119, 0.9], [9.576, 7.449, 10.453], [10.898, 0.73, 5.155], [9.212, 3.554, 5.158], [4.971, 3.771, 5.764], [6.881, 7.961, 1.905], [8.686, 0.657, 2.828], [5.887, 7.191, 8.914], [7.224, 10.002, 9.583], [0.234, 2.291, 1.717], [7.748, 0.757, 6.426]], "O": [[0.135, 8.232, 9.067], [9.553, 2.001, 6.592], [3.861, 0.272, 4.801], [8.498, 10.599, 8.025], [10.252, 6.642, 6.956], [10.22, 9.252, 0.503], [8.408, 9.52, 2.814], [1.808, 9.319, 1.616], [10.013, 8.345, 4.628], [6.299, 9.316, 0.445], [7.987, 8.232, 6.266], [1.877, 2.527, 8.931], [6.633, 5.728, 1.765], [2.171, 6.493, 0.618], [9.256, 2.699, 9.375], [5.416, 9.239, 8.748], [5.261, 6.506, 7.068], [5.041, 3.322, 3.475], [8.846, 5.622, 4.34], [4.15, 3.756, 9.975], [4.476, 10.097, 2.471], [4.686, 6.382, 10.466], [2.017, 3.536, 0.796], [0.24, 4.424, 5.236], [2.308, 4.945, 6.914], [10.201, 1.9, 3.624], [4.271, 0.559, 10.059], [0.575, 10.751, 9.023], [3.043, 2.889, 5.105], [8.172, 4.615, 6.859], [4.204, 4.689, 1.409], [2.223, 5.179, 9.35], [1.187, 1.471, 6.552], [9.457, 1.34, 0.972], [7.452, 3.504, 0.479], [2.711, 9.237, 10.034], [3.65, 5.481, 4.924], [4.088, 1.778, 1.317], [1.834, 1.716, 3.001], [6.652, 0.995, 2.722], [2.408, 7.82, 7.787], [2.059, 4.501, 3.31], [6.681, 8.076, 4.033], [0.199, 6.752, 3.003], [6.657, 10.296, 5.287], [6.522, 2.215, 5.535], [1.395, 0.958, 0.411], [2.988, 10.551, 7.662], [7.094, 0.887, 10.514], [10.114, 5.601, 9.584], [1.462, 7.243, 5.317], [0.366, 9.578, 6.691], [9.026, 10.79, 4.977], [8.838, 7.039, 1.398], [10.282, 4.18, 1.526], [4.737, 7.543, 2.338], [8.005, 3.219, 3.449], [0.954, 10.161, 4.084], [8.003, 8.023, 9.2], [6.969, 5.331, 9.465], [4.115, 2.767, 7.435], [3.723, 8.511, 5.122], [6.225, 5.078, 4.775]], "Sn": [[0.972, 10.049, 10.866], [3.26, 3.077, 2.609], [3.382, 6.96, 6.266], [8.672, 4.551, 8.747], [5.868, 4.686, 0.129], [3.142, 1.247, 6.382], [5.12, 9.572, 4.34], [2.977, 2.036, 10.588], [10.613, 6.34, 4.96]]}}, "structure_relaxed_by_dft": {"cubic_cell_side_angstrom": 10.962, "positions_angstrom": {"Al": [[3.973, 10.13, 9.043], [6.496, 2.407, 3.748], [0.72, 8.827, 5.153], [1.52, 9.402, 8.084], [3.119, 5.155, 10.849], [2.927, 3.897, 8.313], [8.313, 2.092, 10.832], [2.059, 4.371, 5.127], [8.093, 9.19, 4.723]], "In": [[7.252, 6.407, 5.823], [0.944, 5.354, 1.778], [5.591, 0.328, 1.006], [0.886, 6.319, 8.311], [9.521, 8.682, 7.574], [4.957, 5.727, 3.214], [10.178, 8.466, 2.47], [10.929, 1.649, 8.305], [2.612, 10.769, 2.986], [8.479, 4.908, 2.252], [3.484, 8.071, 0.808], [9.584, 7.461, 10.471], [10.899, 0.714, 5.158], [9.188, 3.558, 5.181], [4.973, 3.785, 5.763], [6.864, 7.978, 1.912], [8.687, 0.656, 2.831], [5.885, 7.197, 8.905], [7.233, 10.006, 9.585], [0.233, 2.29, 1.723], [7.754, 0.76, 6.44]], "O": [[0.135, 8.231, 9.088], [9.545, 2.006, 6.599], [3.831, 0.243, 4.832], [8.525, 10.612, 8.042], [10.262, 6.648, 6.967], [10.26, 9.252, 0.541], [8.378, 9.52, 2.829], [1.927, 9.337, 1.558], [9.987, 8.337, 4.648], [6.273, 9.309, 0.426], [7.978, 8.233, 6.298], [1.893, 2.513, 8.902], [6.626, 5.735, 1.755], [2.154, 6.485, 0.618], [9.249, 2.7, 9.381], [5.435, 9.247, 8.713], [5.247, 6.479, 7.067], [5.042, 3.317, 3.479], [8.835, 5.618, 4.354], [4.155, 3.77, 9.962], [4.533, 10.134, 2.51], [4.659, 6.411, 10.466], [2.038, 3.574, 0.754], [0.236, 4.413, 5.266], [2.341, 4.937, 6.897], [10.219, 1.881, 3.619], [4.268, 0.551, 10.048], [0.579, 10.74, 9.018], [3.043, 2.878, 5.107], [8.162, 4.627, 6.881], [4.201, 4.701, 1.415], [2.205, 5.168, 9.343], [1.179, 1.461, 6.557], [9.452, 1.334, 0.971], [7.441, 3.515, 0.465], [2.7, 9.234, 9.954], [3.631, 5.475, 4.886], [4.116, 1.811, 1.286], [1.864, 1.696, 2.96], [6.663, 1.007, 2.713], [2.398, 7.803, 7.767], [2.01, 4.454, 3.302], [6.683, 8.06, 4.056], [0.162, 6.738, 3.009], [6.659, 10.301, 5.307], [6.529, 2.221, 5.538], [1.374, 0.986, 0.378], [2.999, 10.557, 7.639], [7.086, 0.893, 10.51], [10.097, 5.603, 9.601], [1.457, 7.243, 5.286], [0.386, 9.575, 6.689], [9.025, 10.781, 4.994], [8.825, 7.049, 1.405], [10.264, 4.169, 1.523], [4.732, 7.567, 2.327], [8.017, 3.212, 3.451], [0.925, 10.131, 4.03], [8.007, 8.029, 9.218], [6.946, 5.344, 9.462], [4.133, 2.764, 7.439], [3.746, 8.486, 5.141], [6.228, 5.081, 4.762]], "Sn": [[0.998, 10.054, 10.864], [3.272, 3.081, 2.597], [3.365, 6.926, 6.257], [8.657, 4.551, 8.77], [5.851, 4.703, 0.128], [3.135, 1.259, 6.393], [5.125, 9.574, 4.367], [2.979, 2.032, 10.57], [10.603, 6.328, 4.975]]}}, "run_times": ["r²SCAN response to a field in our DFT code, 4 runs (99 to 102 atoms): 27 to 29 s each on one H100."]}